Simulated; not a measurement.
{"material": "amorphous SiO₂/largely crystalline HfO₂ with an oxide layer of 50% Sr and 50% Ti", "family": "dipole layers between amorphous silica and largely crystalline hafnia", "design": {"dopant": "Sr", "codopant": "Ti", "share": 50}, "added_cations_1e14_per_cm2": {"Sr": 3.63, "Ti": 3.63}, "method": "Learned potentials made this structure. NEP89 quenched the two films, and PET-MAD relaxed them, and then, with every mass set to 25 u, melted the middle of the stack at 5000 K, held it at 3200 K for 4.5 ps, cooled it to 1400 K in 9 ps and then to 100 K, and relaxed it. r²SCAN at 500 eV (PAW, Γ point, dipole correction) then relaxed it for up to 12 steps, towards 0.12 eV/Å. Atoms tagged 0 stayed where the potentials put them, and those tagged 2 moved as one body. The undoped stacks' and crystalline oxides' values were calculated beforehand in the DFT code, with the same PAW files. A threshold shift is the vacuum step of a blank, which is the same stack with a layer of HfO₂, less this stack's.", "check_against_measurements": "This method missed its check: for six elements, differences between mean shifts were 0.32 V off, where 0.25 was allowed and predicting no change gives 0.44. That supports a large change's direction, and not its size. The other quantities are unchecked. Measured with Sr alone, in other stacks: the most negative of five caps of unknown dose (Kirsch et al., Applied Physics Letters, 2008), whose shifts were 0.25 to 0.6 V in size (Sivasubramani et al., VLSI Symposium 2007). Measured with Ti alone, in other stacks: about +0.25 V for 1 nm of its oxide (Maeng et al., Applied Physics Letters 96, 082905, 2010).", "limits": "There is no silicon channel, gate metal or fixed charge, and the layer was put at the interface by hand. The potentials have no explicit long-range electrostatics. PET-MAD's energies favour large dipoles more than r²SCAN's do, so it probably exaggerates differences between layers. The slab's free faces can set its gap. The melt's height is fixed by an assumed volume for each oxide, which the added thickness mostly repeats.", "note": "This is one small glass. Its step scatters from glass to glass by 0.6 to 1.2 V, depending on the layer, so only the mean of many is a prediction. A state's shares are as the DFT code divides it among the atoms, and another division would give other shares.", "zero_of_the_shifts": "The blank only adds HfO₂ to HfO₂, which should shift nothing, yet its vacuum step lies 0.26 ± 0.05 V from that of the stack with no layer, for an unknown cause. So the zero of these shifts is unsure by about that much, and those from the blank were mostly more negative than the measured ones.", "threshold_shift_of_all_cells_V": {"mean": -0.597, "standard_error": 0.075, "cells": 128, "mean_from_the_stack_with_no_layer": -0.332}, "r2SCAN": {"vacuum_step_hafnia_less_silica_eV": -0.343, "slab_gap_eV": 3.242, "highest_filled_state_shares": {"Si": 0.0, "O": 0.95, "Hf": 0.05, "Sr": 0.0, "Ti": 0.0}, "lowest_empty_state_shares": {"Si": 0.0, "O": 0.21, "Hf": 0.02, "Sr": 0.01, "Ti": 0.76}, "threshold_shift_V": -1.061, "largest_force_left_eV_per_angstrom": 0.112, "dopants": {"Sr": {"effective_coordination_number": 5.83, "oxygen_bond_angstrom": 2.598, "share_of_its_oxygens_on_Si": 0.5, "share_of_its_oxygens_on_Hf": 0.41}, "Ti": {"effective_coordination_number": 4.04, "oxygen_bond_angstrom": 1.844, "share_of_its_oxygens_on_Si": 0.07, "share_of_its_oxygens_on_Hf": 0.79}}, "Si_O_Si_bridges": 45, "oxygens_on_one_Si": 6, "O_O_bonds": 0}, "structure_from_the_learned_potentials": {"cell_angstrom": [10.5, 10.5, 29.0], "elements": "Si O Si O O Si Si O Si O O O O Si O Si O O O O Si O Si O O Si Si Si O O O O Si O O Si O O O Si O O O Si O Si O O O O O O O Si Si O O O O O O O Si Si Si O Si O O Si O O O Hf O O O Hf Hf O Hf O O O O O O O O O O Hf O O O Hf O O O Hf O O O O O Hf O O O Hf O Hf O Hf Hf O Hf O O O O O Hf Hf O Hf Hf O O O Hf O Hf Hf O O Hf O O O Hf O Hf Hf O Sr O O Ti Sr O Ti Sr O O O O O Ti O Sr O Ti O", "tags": "00001100011011111111101000011110101011010100110101001100111000000000110012211121221212212221111111212211222122122122121112221111221221122122211111111111111111111111", "positions_angstrom": [[4.75, 7.036, 8.693], [2.42, 5.132, 5.947], [0.911, 1.338, 6.212], [9.968, 1.146, 5.443], [8.448, 1.03, 12.074], [7.367, 5.66, 9.337], [4.015, 5.354, 6.325], [6.361, 6.863, 8.903], [9.177, 10.267, 5.876], [10.251, 8.028, 9.965], [5.884, 0.266, 12.155], [8.077, 5.046, 8.046], [2.02, 4.059, 12.569], [4.363, 0.146, 12.76], [6.596, 2.781, 12.174], [9.008, 7.547, 10.957], [3.105, 4.745, 10.332], [7.73, 8.384, 11.317], [4.476, 0.263, 9.291], [2.157, 8.945, 9.366], [1.769, 4.749, 9.417], [4.184, 5.686, 7.934], [3.618, 9.478, 9.936], [8.884, 2.545, 8.158], [4.571, 6.675, 5.537], [6.017, 2.934, 6.3], [1.333, 4.062, 6.541], [6.966, 1.311, 11.567], [9.621, 6.867, 12.394], [6.485, 4.612, 10.238], [3.49, 9.913, 11.534], [9.097, 10.41, 7.516], [0.567, 3.646, 11.878], [2.568, 8.235, 5.556], [3.88, 1.444, 13.538], [8.727, 3.839, 7.185], [0.078, 9.923, 12.184], [6.843, 1.345, 9.937], [7.56, 3.459, 6.095], [8.909, 5.561, 13.108], [10.188, 4.301, 6.547], [3.092, 6.578, 12.39], [1.618, 2.688, 5.706], [0.97, 7.788, 8.909], [1.483, 6.281, 9.019], [9.974, 0.714, 11.57], [4.386, 8.223, 7.633], [0.414, 2.044, 12.078], [6.209, 0.022, 7.552], [9.853, 0.808, 9.944], [0.701, 8.116, 7.374], [10.209, 9.089, 5.356], [0.569, 4.143, 10.344], [3.234, 5.074, 11.944], [6.171, 10.5, 5.922], [0.667, 1.459, 7.812], [8.586, 6.14, 10.231], [4.794, 4.647, 12.3], [4.383, 7.939, 10.046], [5.818, 1.536, 5.46], [7.659, 10.104, 5.346], [1.819, 3.884, 8.062], [4.148, 8.184, 6.01], [5.887, 1.155, 8.662], [1.2, 8.951, 6.07], [4.926, 4.071, 5.907], [9.696, 1.158, 8.402], [5.078, 9.391, 5.421], [9.828, 4.278, 12.709], [6.307, 4.312, 11.822], [1.77, 10.483, 6.082], [5.759, 2.565, 7.871], [5.194, 6.21, 15.01], [4.296, 2.459, 23.23], [0.296, 9.463, 21.641], [6.685, 4.0, 19.813], [9.115, 2.486, 17.934], [5.541, 9.566, 19.606], [6.962, 7.709, 22.127], [6.32, 6.376, 17.676], [4.299, 5.958, 23.229], [3.153, 0.71, 23.652], [9.351, 7.664, 19.782], [5.595, 7.708, 23.599], [1.747, 6.154, 14.939], [0.298, 5.961, 21.641], [5.546, 9.462, 21.643], [6.65, 7.878, 20.005], [0.343, 4.209, 23.596], [8.072, 2.459, 21.838], [8.074, 5.96, 21.836], [2.329, 3.968, 17.735], [6.74, 9.528, 17.992], [9.423, 4.189, 19.718], [1.475, 4.294, 19.62], [10.417, 5.952, 19.516], [8.872, 5.707, 14.713], [9.273, 9.152, 17.802], [8.402, 4.21, 23.649], [0.015, 6.029, 15.996], [5.544, 2.461, 21.643], [3.154, 7.71, 23.651], [1.437, 0.666, 20.038], [1.512, 7.681, 19.973], [0.293, 2.458, 21.638], [9.548, 2.458, 23.226], [3.152, 4.21, 23.654], [3.881, 9.017, 18.723], [5.594, 4.208, 23.599], [9.551, 9.459, 23.23], [6.793, 0.75, 19.976], [9.547, 5.958, 23.226], [0.346, 0.711, 23.598], [7.886, 4.051, 18.197], [1.711, 4.21, 22.125], [2.824, 9.46, 21.839], [2.798, 0.622, 18.428], [5.547, 5.959, 21.642], [7.041, 4.285, 16.28], [3.724, 0.573, 16.561], [1.413, 2.088, 17.935], [8.405, 0.712, 23.654], [4.298, 9.46, 23.228], [6.961, 0.71, 22.128], [0.745, 6.712, 17.774], [0.104, 9.372, 19.519], [7.754, 7.685, 18.361], [10.36, 8.083, 15.309], [2.822, 2.46, 21.84], [2.825, 5.959, 21.839], [5.469, 2.372, 19.522], [5.594, 0.711, 23.6], [1.711, 0.709, 22.124], [2.527, 7.733, 18.102], [0.696, 4.25, 16.554], [8.073, 9.46, 21.845], [1.713, 7.71, 22.125], [4.246, 0.741, 19.802], [8.404, 7.707, 23.653], [0.345, 7.711, 23.597], [6.96, 4.21, 22.125], [9.468, 0.586, 19.508], [8.059, 0.67, 17.98], [0.034, 2.395, 19.457], [1.467, 9.544, 17.986], [1.77, 2.12, 14.508], [7.319, 5.332, 12.648], [1.882, 10.146, 14.697], [9.028, 9.075, 15.961], [5.27, 2.518, 15.779], [3.926, 2.816, 18.286], [3.42, 5.91, 15.648], [5.598, 7.673, 12.39], [3.335, 4.042, 15.755], [6.591, 2.137, 17.824], [3.207, 8.007, 16.145], [7.715, 7.805, 16.066], [4.492, 9.407, 13.86], [3.377, 9.687, 15.389], [8.894, 5.868, 17.81], [1.282, 8.197, 13.178], [3.251, 5.854, 17.558], [6.76, 6.064, 15.989], [8.467, 0.323, 16.004]]}, "structure_after_r2SCAN": {"cell_angstrom": [10.5, 10.5, 29.0], "elements": "Si O Si O O Si Si O Si O O O O Si O Si O O O O Si O Si O O Si Si Si O O O O Si O O Si O O O Si O O O Si O Si O O O O O O O Si Si O O O O O O O Si Si Si O Si O O Si O O O Hf O O O Hf Hf O Hf O O O O O O O O O O Hf O O O Hf O O O Hf O O O O O Hf O O O Hf O Hf O Hf Hf O Hf O O O O O Hf Hf O Hf Hf O O O Hf O Hf Hf O O Hf O O O Hf O Hf Hf O Sr O O Ti Sr O Ti Sr O O O O O Ti O Sr O Ti O", "tags": "00001100011011111111101000011110101011010100110101001100111000000000110012211121221212212221111111212211222122122122121112221111221221122122211111111111111111111111", "positions_angstrom": [[4.75, 7.036, 8.693], [2.42, 5.132, 5.947], [0.911, 1.338, 6.212], [9.968, 1.146, 5.443], [8.486, 0.989, 12.052], [7.362, 5.656, 9.328], [4.015, 5.354, 6.325], [6.361, 6.863, 8.903], [9.177, 10.267, 5.876], [10.248, 8.02, 9.942], [5.914, 0.217, 12.039], [8.077, 5.046, 8.046], [2.059, 3.994, 12.514], [4.404, 0.13, 12.667], [6.65, 2.727, 12.124], [9.026, 7.536, 10.954], [3.139, 4.709, 10.292], [7.756, 8.365, 11.348], [4.475, 0.282, 9.274], [2.158, 8.942, 9.337], [1.784, 4.744, 9.412], [4.184, 5.686, 7.934], [3.619, 9.478, 9.904], [8.884, 2.545, 8.158], [4.571, 6.675, 5.537], [6.017, 2.934, 6.3], [1.333, 4.062, 6.541], [7.018, 1.262, 11.515], [9.673, 6.786, 12.327], [6.482, 4.59, 10.202], [3.469, 9.918, 11.487], [9.097, 10.41, 7.516], [0.613, 3.557, 11.833], [2.568, 8.235, 5.556], [3.946, 1.445, 13.419], [8.727, 3.839, 7.185], [0.057, 9.819, 12.117], [6.901, 1.321, 9.887], [7.56, 3.459, 6.095], [8.955, 5.472, 13.008], [10.188, 4.301, 6.547], [3.198, 6.512, 12.328], [1.618, 2.688, 5.706], [0.97, 7.788, 8.909], [1.496, 6.283, 9.033], [10.005, 0.651, 11.548], [4.386, 8.223, 7.633], [0.478, 1.955, 12.03], [6.209, 0.022, 7.552], [9.863, 0.783, 9.928], [0.701, 8.116, 7.374], [10.209, 9.089, 5.356], [0.598, 4.101, 10.316], [3.276, 4.995, 11.905], [6.171, 10.5, 5.922], [0.667, 1.459, 7.812], [8.58, 6.148, 10.205], [4.814, 4.517, 12.268], [4.381, 7.943, 10.032], [5.818, 1.536, 5.46], [7.659, 10.104, 5.346], [1.819, 3.884, 8.062], [4.148, 8.184, 6.01], [5.887, 1.155, 8.662], [1.2, 8.951, 6.07], [4.926, 4.071, 5.907], [9.696, 1.158, 8.402], [5.078, 9.391, 5.421], [9.845, 4.176, 12.616], [6.33, 4.25, 11.779], [1.77, 10.483, 6.082], [5.759, 2.565, 7.871], [5.296, 6.165, 14.753], [4.412, 2.363, 22.948], [0.412, 9.366, 21.359], [6.825, 3.897, 19.524], [9.246, 2.378, 17.621], [5.67, 9.476, 19.327], [7.078, 7.613, 21.845], [6.441, 6.257, 17.405], [4.414, 5.862, 22.947], [3.269, 0.614, 23.37], [9.459, 7.563, 19.502], [5.711, 7.611, 23.317], [1.843, 6.041, 14.718], [0.414, 5.865, 21.359], [5.662, 9.365, 21.361], [6.761, 7.78, 19.718], [0.459, 4.113, 23.314], [8.188, 2.363, 21.556], [8.19, 5.863, 21.554], [2.48, 3.907, 17.524], [6.852, 9.429, 17.706], [9.54, 4.073, 19.419], [1.593, 4.21, 19.381], [10.519, 5.842, 19.27], [8.94, 5.6, 14.604], [9.379, 9.036, 17.511], [8.518, 4.113, 23.367], [0.141, 5.912, 15.8], [5.659, 2.364, 21.361], [3.27, 7.614, 23.369], [1.541, 0.578, 19.76], [1.627, 7.598, 19.705], [0.409, 2.362, 21.356], [9.664, 2.362, 22.944], [3.268, 4.114, 23.372], [4.009, 8.931, 18.44], [5.71, 4.112, 23.317], [9.666, 9.362, 22.948], [6.925, 0.654, 19.686], [9.663, 5.862, 22.944], [0.462, 0.614, 23.316], [8.007, 3.934, 17.902], [1.827, 4.113, 21.843], [2.94, 9.364, 21.557], [2.909, 0.527, 18.204], [5.662, 5.862, 21.36], [7.134, 4.178, 16.004], [3.806, 0.556, 16.336], [1.551, 2.01, 17.656], [8.52, 0.615, 23.372], [4.414, 9.363, 22.946], [7.077, 0.613, 21.846], [0.886, 6.582, 17.546], [0.205, 9.262, 19.239], [7.86, 7.579, 18.084], [10.463, 7.969, 15.091], [2.937, 2.364, 21.558], [2.941, 5.862, 21.557], [5.606, 2.282, 19.252], [5.71, 0.615, 23.318], [1.826, 0.612, 21.842], [2.651, 7.638, 17.868], [0.834, 4.126, 16.3], [8.189, 9.364, 21.563], [1.829, 7.613, 21.843], [4.383, 0.647, 19.53], [8.52, 7.61, 23.371], [0.461, 7.614, 23.315], [7.076, 4.113, 21.843], [9.592, 0.481, 19.196], [8.173, 0.573, 17.686], [0.148, 2.292, 19.161], [1.583, 9.445, 17.72], [1.826, 2.078, 14.556], [7.355, 5.267, 12.584], [1.962, 10.1, 14.504], [9.107, 8.966, 15.679], [5.397, 2.44, 15.463], [4.04, 2.771, 18.088], [3.529, 5.827, 15.407], [5.651, 7.604, 12.396], [3.463, 3.959, 15.542], [6.702, 2.036, 17.53], [3.264, 7.912, 15.894], [7.774, 7.722, 15.778], [4.587, 9.388, 13.747], [3.436, 9.626, 15.237], [9.012, 5.766, 17.538], [1.381, 8.134, 13.056], [3.402, 5.78, 17.316], [6.877, 5.962, 15.715], [8.563, 0.223, 15.713]]}, "run_times": ["melt and quench of 2 cells with the learned potential PET-MAD, 64 runs (164 atoms): 2,207 to 5,026 s each on 4 vCPUs (AMD EPYC, Intel Xeon).", "r²SCAN relaxation, 128 runs (164 atoms): 118 to 1,129 s each on 16 vCPUs (AMD EPYC, Intel Xeon).", "HSE06 single point, 4 runs (164 atoms): 443 to 894 s each on 16 vCPUs (AMD EPYC, Intel Xeon)."]}